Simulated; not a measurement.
{"formula": "V6SnGe", "space_group": "Amm2", "property": "electric field gradients and quadrupole couplings", "method": {"name": "r²SCAN", "program": "dft", "known_error": "In our tests on 74 crystals, none a known magnet or with a U, 83 quadrupole couplings lay typically 10% from the measured ones, but small ones can be far off, and in four salts with nearly degenerate d orbitals Fe's Mössbauer splittings were mostly 1.6 to 3 times too large."}, "notes": ["The gradients are for atoms at rest. Vzz is the tensor's principal value of largest size. A coupling is the size of eQVzz/h, for the isotope's tabulated quadrupole moment Q (Stone, IAEA, INDC(NDS)-0833, 2021). A site's number counts its element's sites in the structure's order.", "Spin–orbit coupling is left out, which can move the gradients at and beside Sn. In our tests it moved some heavy elements' by next to nothing, and Bi's in Bi₂Se₃ by over half.", "The gradients are those of the magnetic state, whose order, uneven filling of the orbitals or slight distortion can give a site a gradient or an asymmetry that the structure's symmetry forbids. Where it makes a site's atoms differ, the largest is given. An NQR line leaves out the hyperfine field of that order, which would split it.", "The remaining notes are on the crystal's structure and ground state.", "r²SCAN can give a metal moments that are too large, or that the real one lacks, and can choose the wrong order."], "caution": "Some of these results are doubtful; see the notes after them.", "structure": {"cell": {"a": 4.37, "b": 5.884, "c": 9.004}, "sites": [["V", "2a", 0, 0, 0], ["V", "2b", 0.5, 0, 0.2625], ["V", "4d", 0, 0.2464, 0.7321], ["V", "4e", 0.5, 0.2384, 0.0337], ["Sn", "2a", 0, 0, 0.4748], ["Ge", "2b", 0.5, 0, 0.7882]], "relaxed_in": "r²SCAN", "starting_structure": "a calculated one from the Alexandria database"}, "values": {"sites": {"V1": {"Vzz_1e21_V_per_m2": -1.32, "asymmetry": 0.88, "Vzz_axis": "along a", "isotope": "51V", "quadrupole_coupling_size_MHz": 1.66, "highest_NQR_line_MHz": 0.326}, "V2": {"Vzz_1e21_V_per_m2": 2.54, "asymmetry": 0.41, "Vzz_axis": "along b", "isotope": "51V", "quadrupole_coupling_size_MHz": 3.19, "highest_NQR_line_MHz": 0.672}, "V3": {"Vzz_1e21_V_per_m2": 3.19, "asymmetry": 0.98, "isotope": "51V", "quadrupole_coupling_size_MHz": 4.01, "highest_NQR_line_MHz": 0.771}, "V4": {"Vzz_1e21_V_per_m2": 3.98, "asymmetry": 0.61, "Vzz_axis": "towards a neighbouring Ge", "isotope": "51V", "quadrupole_coupling_size_MHz": 5.0, "highest_NQR_line_MHz": 1.03}, "Sn": {"Vzz_1e21_V_per_m2": 0.9, "asymmetry": 0.3}, "Ge": {"Vzz_1e21_V_per_m2": -1.95, "asymmetry": 0.34, "isotope": "73Ge", "quadrupole_coupling_size_MHz": 9.26, "highest_NQR_line_MHz": 1.53}}}, "ground_state": {"method": "r²SCAN", "program": "dft", "energy_above_hull_meV_per_atom": 78, "magnetic_order": "ferrimagnetic", "kind_of_order_is_decided_in_this_method": false}, "notes_on_the_results": {"notes": ["By Löwdin's projections, V2's d orbitals hold 4.02 electrons, and dxy + dx²−y² − (dxz + dyz)/2 − dz² is +0.05, with z along the axis of Vzz; V3's d orbitals hold 4.02 electrons, and dxy + dx²−y² − (dxz + dyz)/2 − dz² is +0.10, with z along the axis of Vzz; V4's d orbitals hold 4.02 electrons, and dxy + dx²−y² − (dxz + dyz)/2 − dz² is +0.17, with z along the axis of Vzz. These counts move charge from anions to cations, so they compare only between sites with like neighbours, and to about 0.03 electron. A positive imbalance makes Vzz more positive, but uneven p orbitals, which aren't counted, often outweigh it.", "At Sn and Ge, a coarser mesh of k-points may change the gradient by up to a quarter, or by 0.04 × 10²¹ V/m² where it is small.", "Where the asymmetry is near 1, Vzz's sign and axis say little.", "The remaining notes are on the crystal's structure and ground state.", "Another structure of this formula, one built by analogy with a form of V₆GeSi, in space group Pm-3, lies 37 meV per atom below the crystal.", "The magnetic order is undecided, since the lowest states are too close to rank with confidence."]}, "run_times": {"this_property": ["r²SCAN single point with electric field gradients, 2 runs (8 atoms, spin-polarised): 58 s (1,728 k-points) and 7.0 min (3,840 k-points) on 16 vCPUs.", "r²SCAN single point (8 atoms, 768 k-points, spin-polarised): 2.2 min on 16 vCPUs (Intel Xeon).", "Together these used 2.7 vCPU-hours."]}}